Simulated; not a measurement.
{"reaction": "[Cu(H₂O)₄]⁺ + C₅H₁₀NO₂S⁻ ⇌ [Cu(C₅H₁₀NO₂S)(H₂O)₂] + 2 H₂O", "what": "Binding of C₅H₁₀NO₂S⁻, to give Cu(I) with 1 × L-methioninate, at a net charge of 0", "ligand": {"name": "L-methioninate", "as_a_neutral_molecule": "C₅H₁₁NO₂S", "SMILES_without_its_movable_protons,_and_with_its_donors_numbered": "[NH2:1][C@@H](CC[S:4]C)C([O-:2])=[O:3]"}, "about": "An equilibrium in water at 25 °C and infinite dilution, of the sort that decides what wet etches, cleans and polishes dissolve and keep in solution. A complex here has one central atom, and is given in its lowest form found, with whatever number of bound waters that has. Ions and ligands are crossed to fill series, so many of these species would really precipitate, polymerise or react further, or form too slowly to be seen, and none of that is considered.", "series": ["Binding of C₅H₁₀NO₂S⁻, to give M(I) with 1 × L-methioninate, at a net charge of 0", "Binding of L, with a charge of −1, to give Cu(I) with 1 × L, at a net charge of 0", "Binding of C₅H₁₀NO₂S⁻, to give Cu(I) with n × L-methioninate, at a net charge of +1 − n"], "method": {"solvent": "There are two models of the water, both inside a continuum. The fuller one gives each solute 12 explicit outer waters, beyond any that are bound to its centre. The other has no outer waters. The continuum has no hydrogen bonds, and hydrates small or highly charged ions too weakly, so without outer waters a reaction that neutralises charge is often too favourable by many powers of ten.", "structures": "The learned potential OrbMol-v2, with a cheap continuum and corrections from DFT, searched the number of bound waters, the donors, the protons' places, the shape and the conformation. The lowest forms were then relaxed in B3LYP-D4 by PySCF, in C-PCM water with SMD's radii, with def2-SVP on H to F, def2-TZVP on heavier atoms (less the main groups' f functions), and diffuse functions on N, chalcogens and halogens. They were ranked by their free energy in ωB97M-V, the main method, less 8 kJ/mol for each bound water, which is our estimate of its gain from outer waters. The lowest was given outer waters, as were any close second and any likely form with one or two more bound waters, which may last only among outer ones. The lowest of those was then taken, by that method and the potential's vibrations, or by DFT's own where those were in doubt. It's used in every method. The model with no outer waters uses the form from which that cluster was begun, which needn't be its own lowest. Except under its clusters, a species is described below as it is with no outer waters.", "outer_waters": "The learned potential searched about 250 arrangements of the outer waters on that form, and B3LYP-D4 relaxed the whole of the likeliest cluster in which the solute keeps its protons and ligands. Its vibrations are from one-sided differences of DFT's forces, less the potential's estimate of their anharmonic error. A solute X has the chemical potential of X(H₂O)₁₂, less that of (H₂O)₁₂ at a twelfth of the liquid's concentration. One minimum so stands for the liquid's many arrangements. Bound waters may come off as it relaxes, which leaves more than 12 outer ones, and those further ones are subtracted at water's own chemical potential. The solute's conformation isn't searched again among the waters, so it may keep an inner hydrogen bond that they would really open. A free ligand, or an ion with only water's ligands, usually has the mean of two or three independent searches. Any CCSD(T) value with outer waters is ωB97M-V's, plus what CCSD(T) changes in the reaction without them, in which each proton is for this counted as H₃O⁺ less H₂O. There is none if a species has another form among the waters.", "free_energies": "All methods share the terms for nuclear motion: a rigid rotor with B3LYP-D4's unscaled harmonic vibrations, from differences of its forces, with Grimme's free-rotor entropy for modes under about 100 cm⁻¹. Small imaginary wavenumbers, which waters' nearly free turns often give, count as real. The terms include the spin's multiplicity and the symmetry number, which for a complex and its clusters is that of its donors on the nearest ideal polyhedron, halved if it's chiral and its ligand isn't. A linear complex has the whole molecule's, if that is larger. Other forms, conformers and orbital degeneracy aren't counted. Solutes are at 1 mol/L, and water is the pure liquid.", "energies": "Final energies are single points by PySCF, in the def2-TZVPD basis with density fitting, in SMD's continuum of water at 25 °C, with SMD18's radii for Br and I and at least 2 Å for each metal. Elements past Kr have def2's scalar-relativistic core potentials, and there is no other relativity, no spin–orbit coupling and no counterpoise correction. The second continuum is C-PCM, with 1.2 times the van der Waals radii (1.32 Å for H, and at least 2.4 Å for metals) and no surface tensions. The values in a vacuum are on the same structures. There most ions with two or more negative charges don't bind their last electrons, which only the basis holds in. CCSD(T) is a composite estimate of its basis limit in a vacuum, with ωB97M-V's solvation energy added: Hartree–Fock in quadruple zeta, MP2's correlation extrapolated from triple and quadruple zeta (both by PySCF), and Psi4's DLPNO-CCSD(T) less its local MP2 in triple zeta, with its normal cut-offs, but for a tight one on pairs and looser ones on triples. The bases are jun-cc-pV(n+d)Z for H, B to F and Al to Cl, cc-pwCVnZ for the d block, and aug-cc-pwCVnZ less its highest diffuse shell for the heavier p block, with core potentials from Cu on. The d block's outer cores and the heavier p block's d shells are correlated, and other cores are frozen. On 14 small reactions of ours, the local approximation was 0.014 eV (0.6% of their mean size) from canonical CCSD(T) on average, and at most 0.04 eV (3%), and bound every complex a little too weakly.", "water": "With outer waters, a water molecule's chemical potential is the step from (H₂O)₁₂ to (H₂O)₁₃, by the means of about 16 searches of each. Without them, it's that of one molecule in the continuum, at 55.34 mol/L.", "properties": "Charges, spins and Wiberg's bond orders are of ωB97M-V's orbitals in SMD, in intrinsic atomic orbitals that are built on the free atoms' Hartree–Fock orbitals. The frontier levels are that calculation's too, where the lowest empty one is often a diffuse state, and the dipole is about the centre of mass.", "tests": "Of 464 species that were searched again with twice the starts, 13 came out over 14 kJ/mol lower with outer waters, which is 2.5 powers of ten in a constant, and 13 as much higher. The largest fall was 25 kJ/mol. Of 925 searches of outer waters on ions that had several, 1 ended over 25 kJ/mol above their middle one, or the lower of two. Such a stray is left out, but wouldn't be noticed in a complex with a ligand, which nearly always has only one. In 189 reactions with no outer waters, ωB97M-V/def2-QZVPPD was 2.9 kJ/mol from the main method on average (4.2% of their free energies' mean size). In 189 reactions with no outer waters, ωB97M-V by Psi4 was 0.9 kJ/mol from the main method on average (1.3% of their free energies' mean size).", "runs": "The runs below include those on rival forms, whose warnings needn't apply to the forms that are used."}, "results": [{"model": "with 12 outer waters", "equation": "[Cu(H₂O)₄]⁺ + C₅H₁₀NO₂S⁻ ⇌ [Cu(C₅H₁₀NO₂S)(H₂O)₂] + 2 H₂O", "known_error": "Against 553 binding constants that were measured, or follow from measured constants, ωB97M-V's values with 12 outer waters were 2.5 powers of ten off on average (50% of their mean size), with a mean error of +1.8. The other methods' average misses were: PBE0-D3(BJ) 3.3, r²SCAN-D4 2.9, CCSD(T) 2.5 (on 131). Between like-charged cases that differ only in the ion or the ligand, the 2741 changes were off by 67% of their measured mean size, and 92% of the 1754 of a power of ten or more had the right sign. Within one oxidation state, the 2708 changes were off by 67% of their measured mean size, and 92% of the 1736 of a power of ten or more had the right sign. The check of ωB97M-V, whose marks were 2 powers of ten, 50% and 85%, was missed. For the 172 with a ligand that we class, like this one, as binding by two donors, the mean error was +2.3, with a standard deviation of 1.8. For the 47 with this case's charges, the mean error was +0.0, with a standard deviation of 2.1. For the 5 with this ion, the mean error was −1.1, with a standard deviation of 1.3. For the 4 with this ligand, the mean error was +4.0.", "scatter": "Independent searches of one solute's outer waters scatter by about 6 kJ/mol, which here is a standard deviation of about 1.4 in the value.", "log₁₀ K of binding": {"ωB97M-V": 8.8, "PBE0-D3(BJ)": 11.1, "r²SCAN-D4": 11.7, "CCSD(T)": 9.8}, "agreement": "The 4 methods agree in sign, and span 2.9, or 33% of ωB97M-V's value. They share the structures and the model of the water, whose errors aren't in that spread."}, {"model": "with no outer waters", "equation": "[Cu(H₂O)₄]⁺ + C₅H₁₀NO₂S⁻ ⇌ [Cu(C₅H₁₀NO₂S)(H₂O)₂] + 2 H₂O", "known_error": "Against 553 binding constants that were measured, or follow from measured constants, ωB97M-V's values with no outer waters were 9.3 powers of ten off on average (185% of their mean size), with a mean error of +9.3. The other methods' average misses were: PBE0-D3(BJ) 10.0, r²SCAN-D4 10.1, LC-ωPBE-D3(BJ) 10.4, CCSD(T) 9.1 (on 188). Between like-charged cases that differ only in the ion or the ligand, the 2741 changes were off by 121% of their measured mean size, and 93% of the 1754 of a power of ten or more had the right sign. Within one oxidation state, the 2708 changes were off by 120% of their measured mean size, and 93% of the 1736 of a power of ten or more had the right sign. The check of ωB97M-V, whose marks were 2 powers of ten, 50% and 85%, was missed. For the 172 with a ligand that we class, like this one, as binding by two donors, the mean error was +9.8, with a standard deviation of 4.6. For the 47 with this case's charges, the mean error was +7.4, with a standard deviation of 4.2. For the 5 with this ion, the mean error was +1.9, with a standard deviation of 2.8. For the 4 with this ligand, the mean error was +11.3.", "log₁₀ K of binding": {"ωB97M-V": 13.1, "PBE0-D3(BJ)": 15.7, "r²SCAN-D4": 17.3, "LC-ωPBE-D3(BJ)": 17.0, "CCSD(T)": 14.1}, "agreement": "The 5 methods agree in sign, and span 4.2, or 32% of ωB97M-V's value. They share the structures and the model of the water, whose errors aren't in that spread.", "in_another_continuum": {"ωB97M-V in C-PCM": 15.0}}], "free_energy's_parts_kJ_per_mol": {"ωB97M-V energy in a vacuum": -437.6, "ωB97M-V SMD solvation": 349.1, "B3LYP-D4 nuclear motion, with spin and symmetry": 13.6, "total with no outer waters": -74.9, "ωB97M-V change to the model with outer waters": 24.5, "total with 12 outer waters": -50.4}, "species": [{"species": "[Cu(H₂O)₄]⁺", "spin": "singlet", "coordination_number": 4, "shape": "tetrahedral", "bonds_to_the_centre": [{"donor": "H₂O", "B3LYP-D4_lengths_Å": [2.13, 2.135, 2.158, 2.171], "ωB97M-V_bond_orders": [0.12, 0.11, 0.1, 0.1]}], "ωB97M-V_charges_e": {"Cu": 0.76, "H₂O, on average": 0.06}, "most_positive_proton": {"on": "O", "ωB97M-V_charge_e": 0.43, "B3LYP-D4_bond_length_Å": 0.97}, "ωB97M-V_levels_eV": {"highest filled": -8.526, "lowest empty": 0.333}, "ωB97M-V_dipole_D": 4.19, "ωB97M-V_SMD_solvation_energy_kJ_per_mol": -285.2, "CCSD_T1_diagnostic": 0.0129, "B3LYP-D4_zero_point_energy_kJ_per_mol": 247.7, "B3LYP-D4_symmetric_stretch_of_the_bonds_to_the_centre_cm⁻¹": 277, "symmetry_number": 12, "searched": {"relaxations by the learned potential": 264, "constitutions ranked by DFT": 9, "forms that DFT began to relax": 6}, "other_forms": [{"form": "[Cu(H₂O)₃]⁺", "spin": "singlet", "shape": "T-shaped", "donors": {"H₂O": 3}, "free_energy_above_it_with_no_outer_waters_kJ_per_mol": {"ωB97M-V": -3.2, "PBE0-D3(BJ)": -3.8, "r²SCAN-D4": -4.4, "LC-ωPBE-D3(BJ)": -6.5}}, {"form": "[Cu(H₂O)₂]⁺", "spin": "singlet", "shape": "linear", "donors": {"H₂O": 2}, "free_energy_above_it_with_no_outer_waters_kJ_per_mol": {"ωB97M-V": -0.9, "PBE0-D3(BJ)": -2.3, "r²SCAN-D4": 0.8, "LC-ωPBE-D3(BJ)": -6.2}}], "forms_compared_with_outer_waters": {"about": "Each is from its own search, and as DFT left it. Their free energies are by ωB97M-V and the learned potential's vibrations, and are unsure by about 10 kJ/mol. ", "forms": [{"form": "[Cu(H₂O)₄]⁺", "spin": "singlet", "shape": "tetrahedral", "donors": {"H₂O": 4}, "free_energy_kJ_per_mol": 0}, {"form": "[Cu(H₂O)₃]⁺", "spin": "singlet", "shape": "trigonal planar", "donors": {"H₂O": 3}, "free_energy_kJ_per_mol": 6}]}, "its_clusters_with_outer_waters": [{"hydrogen_bonds_given_to_the_outer_waters": 8, "hydrogen_bonds_taken_from_them": 4, "ωB97M-V_charge_on_them_e": 0.31, "B3LYP-D4_bonds_to_the_centre_Å": {"H₂O": [2.062, 2.175, 2.176, 2.201]}, "ωB97M-V_chemical_potential_less_that_with_no_outer_waters_kJ_per_mol": -1.8}, {"hydrogen_bonds_given_to_the_outer_waters": 8, "hydrogen_bonds_taken_from_them": 4, "ωB97M-V_charge_on_them_e": 0.32, "B3LYP-D4_bonds_to_the_centre_Å": {"H₂O": [2.064, 2.183, 2.183, 2.208]}, "ωB97M-V_chemical_potential_less_that_with_no_outer_waters_kJ_per_mol": -3.8}]}, {"species": "C₅H₁₀NO₂S⁻", "spin": "singlet", "most_positive_proton": {"on": "N", "ωB97M-V_charge_e": 0.291, "B3LYP-D4_bond_length_Å": 1.022}, "ωB97M-V_most_negative_donor's_charge_e": -0.79, "ωB97M-V_levels_eV": {"highest filled": -8.409, "lowest empty": 1.007}, "ωB97M-V_dipole_D": 12.91, "ωB97M-V_SMD_solvation_energy_kJ_per_mol": -296.2, "CCSD_T1_diagnostic": 0.0137, "B3LYP-D4_zero_point_energy_kJ_per_mol": 399.1, "symmetry_number": 1, "searched": {"relaxations by the learned potential": 220, "constitutions ranked by DFT": 1, "forms that DFT began to relax": 5}, "its_clusters_with_outer_waters": [{"hydrogen_bonds_given_to_the_outer_waters": 0, "hydrogen_bonds_taken_from_them": 6, "ωB97M-V_charge_on_them_e": -0.46, "ωB97M-V_chemical_potential_less_that_with_no_outer_waters_kJ_per_mol": -16.5}, {"hydrogen_bonds_given_to_the_outer_waters": 0, "hydrogen_bonds_taken_from_them": 7, "ωB97M-V_charge_on_them_e": -0.49, "ωB97M-V_chemical_potential_less_that_with_no_outer_waters_kJ_per_mol": -12.9}, {"hydrogen_bonds_given_to_the_outer_waters": 0, "hydrogen_bonds_taken_from_them": 7, "ωB97M-V_charge_on_them_e": -0.49, "ωB97M-V_chemical_potential_less_that_with_no_outer_waters_kJ_per_mol": -20.0}]}, {"species": "[Cu(C₅H₁₀NO₂S)(H₂O)₂]", "spin": "singlet", "coordination_number": 4, "shape": "distorted tetrahedral", "bonds_to_the_centre": [{"donor": "amine N of C₅H₁₀NO₂S", "B3LYP-D4_lengths_Å": [2.086], "ωB97M-V_bond_orders": [0.14]}, {"donor": "thioether S of C₅H₁₀NO₂S", "B3LYP-D4_lengths_Å": [2.266], "ωB97M-V_bond_orders": [0.25]}, {"donor": "H₂O", "B3LYP-D4_lengths_Å": [2.143, 2.266], "ωB97M-V_bond_orders": [0.11, 0.07]}], "ωB97M-V_charges_e": {"Cu": 0.69, "C₅H₁₀NO₂S": -0.71, "H₂O, on average": 0.01}, "most_positive_proton": {"on": "O", "ωB97M-V_charge_e": 0.429, "B3LYP-D4_bond_length_Å": 0.97}, "ωB97M-V_levels_eV": {"highest filled": -7.956, "lowest empty": 0.618}, "ωB97M-V_dipole_D": 19.48, "ωB97M-V_SMD_solvation_energy_kJ_per_mol": -170.7, "CCSD_T1_diagnostic": 0.0152, "B3LYP-D4_zero_point_energy_kJ_per_mol": 534.8, "symmetry_number": 1, "searched": {"relaxations by the learned potential": 264, "constitutions ranked by DFT": 32, "forms that DFT began to relax": 9}, "other_forms": [{"form": "[Cu(C₅H₁₀NO₂S)(H₂O)]", "spin": "singlet", "shape": "tetrahedral", "donors": {"amine N of C₅H₁₀NO₂S": 1, "thioether S of C₅H₁₀NO₂S": 1, "carboxyl O of C₅H₁₀NO₂S": 1, "H₂O": 1}, "free_energy_above_it_with_no_outer_waters_kJ_per_mol": {"ωB97M-V": -10.3, "PBE0-D3(BJ)": -6.8, "r²SCAN-D4": -4.3, "LC-ωPBE-D3(BJ)": -11.1}}], "B3LYP-D4_harmonic_wavenumbers_cm⁻¹": "37 40 53 60 67 90 100 127 137 156 189 190 217 239 264 273 294 312 357 366 372 377 470 476 487 536 552 610 637 709 780 845 846 872 894 955 971 1018 1032 1069 1120 1183 1200 1256 1308 1331 1350 1360 1375 1410 1420 1426 1431 1448 1565 1580 1583 1607 3016 3041 3054 3059 3100 3117 3150 3161 3237 3482 3549 3764 3814 3836", "B3LYP-D4_atoms_Å": "Cu 0.000 0.000 0.000; N -1.854 -0.936 -0.198; C -2.722 -0.878 0.997; C -2.002 -1.386 2.261; C -1.033 -0.436 2.970; S 0.590 -0.117 2.185; C 1.401 -1.727 2.396; C -3.354 0.517 1.197; O -4.142 0.632 2.168; O -3.083 1.444 0.377; H -1.685 -1.919 -0.422; H -2.362 -0.554 -0.998; H -3.589 -1.548 0.847; H -2.779 -1.639 2.998; H -1.499 -2.336 2.017; H -0.809 -0.820 3.977; H -1.476 0.564 3.099; H 0.835 -2.524 1.896; H 2.396 -1.644 1.937; H 1.506 -1.947 3.468; O 1.373 -0.303 -1.617; O -0.680 2.079 -0.592; H 2.205 -0.724 -1.349; H 1.019 -0.878 -2.313; H -0.729 2.148 -1.557; H -1.609 1.875 -0.296", "forms_compared_with_outer_waters": {"about": "Each is from its own search, and as DFT left it. Their free energies are by ωB97M-V and the learned potential's vibrations, and are unsure by about 10 kJ/mol. ", "forms": [{"form": "[Cu(C₅H₁₀NO₂S)(H₂O)₂]", "spin": "singlet", "shape": "tetrahedral", "donors": {"amine N of C₅H₁₀NO₂S": 1, "thioether S of C₅H₁₀NO₂S": 1, "H₂O": 2}, "free_energy_kJ_per_mol": 0}, {"form": "[Cu(C₅H₁₀NO₂S)(H₂O)]", "spin": "singlet", "shape": "seesaw", "donors": {"amine N of C₅H₁₀NO₂S": 1, "thioether S of C₅H₁₀NO₂S": 1, "carboxyl O of C₅H₁₀NO₂S": 1, "H₂O": 1}, "free_energy_kJ_per_mol": 5}]}, "its_clusters_with_outer_waters": [{"hydrogen_bonds_given_to_the_outer_waters": 2, "hydrogen_bonds_taken_from_them": 4, "ωB97M-V_charge_on_them_e": -0.11, "B3LYP-D4_bonds_to_the_centre_Å": {"amine N of C₅H₁₀NO₂S": [2.108], "thioether S of C₅H₁₀NO₂S": [2.271], "H₂O": [2.107, 2.274]}, "ωB97M-V_chemical_potential_less_that_with_no_outer_waters_kJ_per_mol": -12.9}], "the_first_cluster's_B3LYP-D4_atoms_Å": "Cu 0.000 0.000 0.000; N -1.728 -0.678 0.998; C -1.988 -0.052 2.310; C -0.809 -0.245 3.280; C 0.457 0.590 3.065; S 1.545 0.167 1.655; C 2.074 -1.511 2.099; C -2.424 1.419 2.178; O -2.498 2.095 3.230; O -2.718 1.862 1.022; H -1.601 -1.681 1.148; H -2.556 -0.597 0.407; H -2.859 -0.541 2.787; H -1.174 0.000 4.288; H -0.560 -1.317 3.306; H 1.089 0.529 3.964; H 0.217 1.653 2.911; H 1.220 -2.199 2.145; H 2.766 -1.841 1.312; H 2.599 -1.488 3.065; O -0.015 -0.603 -2.019; O -0.479 2.172 -0.473; H -0.953 -0.454 -2.318; H 0.526 -0.015 -2.566; H -0.596 2.382 -1.434; H -1.376 2.127 -0.073; O -2.553 1.599 -4.719; H -2.461 1.474 -5.675; H -3.234 2.306 -4.595; O -1.323 4.581 3.004; H -0.613 4.407 2.340; H -1.790 3.717 3.097; O -2.525 -2.966 -1.857; H -2.569 -2.067 -2.250; H -1.626 -3.022 -1.499; O -4.295 0.719 -0.905; H -4.831 1.483 -1.226; H -3.734 1.106 -0.194; O -2.552 4.891 -2.327; H -2.929 4.672 -1.432; H -2.376 5.843 -2.322; O -5.633 3.045 -1.631; H -5.066 3.565 -1.020; H -5.270 3.243 -2.522; O -2.590 -0.308 -2.736; H -2.621 0.284 -3.521; H -3.203 0.105 -2.070; O -4.262 3.620 -4.026; H -3.647 4.202 -3.512; H -4.674 4.190 -4.693; O -3.700 4.210 0.027; H -3.326 3.412 0.477; H -3.608 4.947 0.678; O -3.251 6.150 1.928; H -2.502 5.639 2.340; H -2.842 6.950 1.564; O -0.718 2.951 -3.053; H -1.309 3.711 -2.846; H -1.245 2.403 -3.673; O 0.673 4.016 1.151; H 0.918 4.791 0.625; H 0.286 3.374 0.502"}], "run_times": ["a search by a learned potential (OrbMol-v2, with a cheap continuum), with single points by B3LYP-D4 in C-PCM water in PySCF, 2 runs (3 to 16 atoms): 18 to 95 s each on 8 vCPUs (AMD EPYC).", "relaxation of the likeliest forms by B3LYP-D4 in C-PCM water, in PySCF, 2 runs (3 to 13 atoms): 17 to 305 s each on 4 vCPUs (AMD EPYC).", "a search by a learned potential (OrbMol-v2, with a cheap continuum), with single points and forces by B3LYP-D4 in C-PCM water in PySCF (13 atoms): 83 s on 8 vCPUs (AMD EPYC).", "vibrations by B3LYP-D4 in C-PCM water, in PySCF, 4 runs (3 to 13 atoms): 5 to 208 s each on 4 vCPUs (AMD EPYC).", "def2-TZVPD single points in PySCF, in four functionals in SMD water, and in ωB97M-V also in C-PCM and a vacuum, 11 runs (3 to 26 atoms): 11 to 1,315 s each on 4 vCPUs (AMD EPYC, Intel Xeon).", "a search of outer waters by a learned potential (OrbMol-v2, with a cheap continuum), 9 runs (46 to 62 atoms): 582 to 1,822 s each on 32 vCPUs (AMD EPYC, Intel Xeon).", "relaxation with outer waters by B3LYP-D4 in C-PCM water, in PySCF, 8 runs (46 to 59 atoms): 387 to 725 s each on 16 vCPUs (AMD EPYC, Intel Xeon).", "def2-TZVPD single points in PySCF, in three functionals in SMD water, 7 runs (46 to 55 atoms): 637 to 1,274 s each on 16 vCPUs (AMD EPYC).", "vibrations with outer waters by B3LYP-D4 in C-PCM water, in PySCF, 13 runs (49 to 62 atoms): 1,102 to 2,659 s each on 32 vCPUs (AMD EPYC, Intel Xeon).", "a search by a learned potential (OrbMol-v2, with a cheap continuum), with single points by B3LYP-D4 in C-PCM water in PySCF (19 atoms): 144 s on 16 vCPUs (AMD EPYC).", "relaxation of the likeliest forms by B3LYP-D4 in C-PCM water, in PySCF, 2 runs (19 to 26 atoms): 594 to 1,398 s each on 8 vCPUs (AMD EPYC).", "vibrations by B3LYP-D4 in C-PCM water, in PySCF, 3 runs (19 to 26 atoms): 257 to 795 s each on 16 vCPUs (AMD EPYC).", "a search by a learned potential (OrbMol-v2, with a cheap continuum), with single points and forces by B3LYP-D4 in C-PCM water in PySCF (29 atoms): 1,304 s on 16 vCPUs (AMD EPYC).", "def2-TZVPD single points in PySCF, in three functionals in SMD water, 2 runs (59 to 62 atoms): 1,074 to 1,190 s each on 32 vCPUs (AMD EPYC, Intel Xeon).", "relaxation with outer waters by B3LYP-D4 in C-PCM water, in PySCF (62 atoms): 922 s on 32 vCPUs (AMD EPYC)."]}